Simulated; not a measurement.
{"formula": "Ce4PaP5", "space_group": "I4/m", "property": "relaxed structure and formation energy", "method": {"name": "r²SCAN", "program": "dft", "known_error": "On compounds of Pa to Cm in our tests, with or without rVV10, it missed over 50 measured formation enthalpies by 0.07 to 0.08 eV per atom and 147 volumes by 2.2% on average. Its competing phases and elements may have used any of our builds. Put on one zero, their energies agreed within 0.13 meV per atom in nine of ten, but about one magnetic run in fifty ended in another state."}, "notes": ["A learned potential took the relaxation's first steps, and DFT finished it. No distortion of lower symmetry was looked for, except any that an order of spins or orbitals brings, so the crystal may be unstable against one.", "The values with spin–orbit coupling rest on a further run, with no atom moved and the spins started along c. All the others leave it out. With Pa to Cm we haven't tested the coupling's effect on the formation energy against measurement, and it can differ much between functionals and between programs.", "The hull is built from a list of measured and predicted phases of these elements, in the same method. Most of those were relaxed by a learned potential and then loosely by DFT, which in a few left the potential's cell as it was.", "In our tests the cohesive energies of Th to Cm missed by up to 1 eV per atom.", "The states at the Fermi level are averaged over about 0.1 eV.", "A label such as P1 counts that element's sites, in the structure's order.", "Our list of phases has no other structure of this formula, so none was compared.", "Few compounds of Pa have been made, so a missing competing phase is likelier than usual.", "r²SCAN leaves the 4f electron of trivalent Ce at the Fermi level, which can make an insulator a metal. A partly filled 4f shell has several states in r²SCAN, and a calculation can end in one that is up to 0.1 eV per atom above the lowest.", "Protactinium has no stable isotope, so this crystal is radioactive.", "DFT can miss strong correlation in the 5f bands of protactinium, so the real states at the Fermi level may be quite different.", "r²SCAN can give a metal moments that are too large, or that the real one lacks, and can choose the wrong order.", "The moment on Ce is the spin alone, without the orbital moment, which opposes the spin and is usually larger."], "caution": "Some of these results are doubtful; see the notes after them.", "values": {"formation_energy_eV_per_atom": -1.696, "energy_above_hull_meV_per_atom": 10, "cohesive_energy_eV_per_atom": 5.62, "band_gap_eV": 0.0, "states_at_fermi_level_per_eV_per_atom": 0.7, "unenhanced_sommerfeld_coefficient_mJ_per_K2_per_mol_of_atoms": 1.66, "density_g_per_cm3": 6.27, "volume_Å3_per_atom": 25.05, "magnetic_order": "antiferromagnetic", "kind_of_order_is_decided_in_this_method": false, "net_moment_μB_per_formula_unit": 0.0, "formation_energy_with_spin_orbit_eV_per_atom": -1.703, "band_gap_with_spin_orbit_eV": 0.0, "states_at_fermi_level_with_spin_orbit_per_eV_per_atom": 0.81, "dimensions_of_bonding": 3, "is_polar": false, "nearest_neighbours_Å": {"Pa–P": 2.81, "Ce–P": 2.93}, "neighbours": {"Ce": "6 P (4 at 2.93, 1 at 2.95 and 1 at 3.02 Å) [CeP₆ octahedron, angles 85 to 93°]", "Pa": "6 P (4 at 2.81 and 2 at 2.93 Å) [PaP₆ octahedron]", "P1": "2 Pa at 2.93 Å and 4 Ce at 2.93 Å", "P2": "1 Pa at 2.81 Å and 5 Ce (3 at 2.93, 1 at 2.95 and 1 at 3.02 Å)"}, "lowest_mixture_of_other_formulas": [{"formula": "CeP", "space_group": "Fm-3m", "share_of_atoms": 0.8, "formation_energy_eV_per_atom": -1.767, "structure_is_from": "the Materials Project"}, {"formula": "PaP", "space_group": "Fm-3m", "share_of_atoms": 0.2, "formation_energy_eV_per_atom": -1.461, "structure_is_by_analogy": true}], "energy_above_that_mixture_meV_per_atom": 10}, "structure": {"cell": {"a": 9.251, "c": 5.853}, "sites": [["Ce", "8h", 0.199, 0.4024, 0], ["Pa", "2a", 0, 0, 0], ["P", "2b", 0, 0, 0.5], ["P", "8h", 0.0959, 0.7121, 0]], "relaxed_in": "r²SCAN", "before_relaxation": {"source": "a calculated one from the Alexandria database", "space_group": "I4/m", "cell": {"a": 9.075, "c": 5.737}, "sites": [["Ce", "8h", 0.1996, 0.4016, 0], ["Pa", "2a", 0, 0, 0], ["P", "2b", 0, 0, 0.5], ["P", "8h", 0.0979, 0.7064, 0]]}}, "notes_on_the_results": {"notes": ["Through its 6 P, Ce shares edges with 9 Ce and 3 Pa, and corners with 5 Ce (Ce–P–Ce 175 to 180°) and 1 Pa. Through its 6 P, Pa shares edges with 12 Ce, and corners with 4 Ce and 2 Pa (Pa–P–Pa 180°).", "The formation energy is relative to fcc Ce, tetragonal Pa and black P (measured enthalpies usually start from red P or else from white P, which lies higher).", "The magnetic order is undecided, since the lowest states are too close to rank with confidence."]}, "run_times": {"relaxation_and_ground_state": ["The learned potential PET-MAD, first guess at the structure, which DFT may not use (10 atoms): 13 s on 4 vCPUs (AMD EPYC).", "r²SCAN single point, 4 runs (10 atoms): from 14 s (180 k-points, light settings) to 38 s (180 k-points, spin-polarised, light settings) on 4 vCPUs (Intel Xeon), summing to 1.7 min.", "r²SCAN single point, 15 runs (spin-polarised): from 11 s (20 atoms, 90 k-points, light settings) to 3.7 min (20 atoms, 128 k-points, light settings) on 16 vCPUs, summing to 11 min.", "r²SCAN relaxation (10 atoms, 160 k-points, spin-polarised, 5 steps): 20 s on 16 vCPUs (Intel Xeon).", "r²SCAN single point with band energies (20 atoms, 180 k-points, bands at 83 k-points, spin-polarised): 82 s on 16 vCPUs (Intel Xeon).", "r²SCAN single point with density of states (20 atoms, 54 k-points, 432-point k-mesh for the density of states, spin-polarised): 52 s on 16 vCPUs (Intel Xeon).", "r²SCAN+SOC single point with density of states (20 atoms, 54 k-points, 432-point k-mesh for the density of states): 2.2 min on 16 vCPUs (Intel Xeon).", "Together these used 4.2 vCPU-hours."]}}